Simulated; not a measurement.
{"formula": "TlAlO2", "space_group": "R32", "property": "relaxed structure and formation energy", "method": {"name": "r²SCAN", "program": "our DFT code", "known_error": "On oxides and halides in our tests, it missed measured formation enthalpies by 0.07 eV per atom and volumes by 1% on average. Its competing phases and elements may have used any of our builds. Put on one zero, their energies agreed within 0.13 meV per atom in nine of ten, but about one magnetic run in fifty ended in another state."}, "notes": ["A learned potential took the relaxation's first steps, and DFT finished it. No distortion of lower symmetry was looked for, except any that an order of spins or orbitals brings, so the crystal may be unstable against one.", "The values with spin–orbit coupling rest on a further run, with no atom moved. All the others leave it out. In our tests on six compounds, our DFT code and VASP differed by 0.01 eV per atom on average in the coupling's effect on the formation energy.", "The hull is built from a list of measured and predicted phases of these elements, in the same method. Most of those were relaxed by a learned potential and then loosely by DFT, which in a few left the potential's cell as it was.", "Without spin–orbit coupling, which lowers free atoms of Tl, Pb, Bi and Po, the cohesive energy is too high.", "A label such as O1 counts that element's sites, in the structure's order.", "The formation energy is relative to hcp Tl, fcc Al and O₂ molecules.", "The gap in r²SCAN is typically 20 to 30% too narrow, by our tests.", "With spin–orbit coupling a gap in r²SCAN is usually too narrow, so it needn't be nearer the real one than the gap without."], "structure": {"cell": {"a": 5.416, "c": 14.033}, "sites": [["Tl", "6c", 0, 0, 0.3765], ["Al", "6c", 0, 0, 0.1252], ["O", "3a", 0, 0, 0], ["O", "9e", 0.6084, 0, 0.5]], "relaxed_in": "r²SCAN", "before_relaxation": {"source": "a calculated one from the Alexandria database", "space_group": "R32", "cell": {"a": 5.485, "c": 14.17}, "sites": [["Tl", "6c", 0, 0, 0.3767], ["Al", "6c", 0, 0, 0.1251], ["O", "3a", 0, 0, 0], ["O", "9e", 0.605, 0, 0.5]]}}, "values": {"formation_energy_eV_per_atom": -2.329, "energy_above_hull_meV_per_atom": 0, "cohesive_energy_eV_per_atom": 5.17, "band_gap_eV": 2.98, "gap_is_direct": false, "least_direct_gap_eV": 3.29, "density_g_per_cm3": 7.36, "volume_Å3_per_atom": 14.86, "magnetic_order": "none", "formation_energy_with_spin_orbit_eV_per_atom": -2.289, "band_gap_with_spin_orbit_eV": 2.73, "least_direct_gap_with_spin_orbit_eV": 3.02, "dimensions_of_bonding": 3, "is_polar": false, "nearest_neighbours_Å": {"Al–O": 1.76, "Tl–O": 2.74}, "neighbours": {"Tl": "6 O (3 at 2.74 and 3 at 3.19 Å), 3 Al at 3.33 Å and 3 Tl at 3.35 Å [3 more O at 3.39 Å]", "Al": "4 O (1 at 1.76 and 3 at 1.77 Å) [AlO₄ tetrahedron]", "O1": "2 Al at 1.76 Å (180° apart) and 6 Tl at 3.19 Å", "O2": "2 Al at 1.77 Å (141° apart) and 2 Tl at 2.74 Å"}, "shortest_distances_of_other_pairs_Å": {"Al–Al": 3.34}, "lowest_mixture_of_other_formulas": [{"formula": "TlAl11O17", "space_group": "P6_3/mmc", "share_of_atoms": 0.659, "formation_energy_eV_per_atom": -3.172, "structure_is_from": "the Materials Project"}, {"formula": "Tl2O", "space_group": "R-3m", "share_of_atoms": 0.341, "formation_energy_eV_per_atom": -0.664, "structure_is_from": "the Materials Project"}], "energy_above_that_mixture_meV_per_atom": -12}, "measured": ["Measured on AlTlO2 (R-3m): volume 14.90 Å³/atom (diffraction)."], "notes_on_the_results": {"notes": ["Through its 6 O, Tl shares a face with 1 Tl, edges with 3 Tl and 3 Al, and corners with 9 Tl (Tl–O–Tl 116 to 180°) and 6 Al. Through its 4 O, Al shares edges with 3 Tl, and corners with 6 Tl and 4 Al (Al–O–Al 141 to 180°).", "Another structure of this formula, one from Alexandria in space group Pnma, lies 3 meV per atom above the crystal, which counts as a tie, and its volume is about 3% larger.", "Another structure of this formula, one from the Materials Project in space group Fd-3m, lies 57 meV per atom above the crystal.", "The relaxed crystal is itself among the listed phases, one from Alexandria.", "No moments survive from a start with parallel spins.", "The band gap is indirect, from the zone-boundary point k = (0, 0, 1.5) to a point near k = (0.32, 0.32, 0). The least direct gap lies at a point near k = (0.14, 0, 1.48). Here k is in the reciprocal axes of the conventional cell."]}, "run_times": {"relaxation_and_ground_state": ["The learned potential PET-MAD, first guess at the structure, which DFT may not use (8 atoms): 12 s on 4 vCPUs (AMD EPYC).", "Our DFT code, r²SCAN single point, 2 runs (8 atoms): 6 s (4×4×4 k-mesh) and 10 s (108 k-points, spin-polarised) on 4 vCPUs (Intel Xeon).", "Our DFT code, r²SCAN relaxation, 2 runs (8 atoms): 9 s (108 k-points, 6 steps) and 12 s (7×7×7 k-mesh, 2 steps) on 4 vCPUs (Intel Xeon).", "Our DFT code, r²SCAN single point with band energies, 3 runs (8 atoms, 108 k-points): from 9 s (bands at 31 k-points) to 11 s (bands at 48 k-points) on 4 vCPUs (Intel Xeon), summing to 30 s.", "Our DFT code, r²SCAN+SOC single point with band energies (8 atoms, 4×4×4 k-mesh, bands at 12 k-points): 14 s on 4 vCPUs (Intel Xeon).", "Our DFT code, r²SCAN+SOC single point with band energies (8 atoms, 4×4×4 k-mesh, with a search for the band edges over many further k-points): 8 s on 16 vCPUs (Intel Xeon).", "Together these used 8.3 vCPU-minutes."]}}